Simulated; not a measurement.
{"formula": "CdZn3Se4", "space_group": "P-43m", "property": "point defect", "of": {"defect": "Se on Cd's site"}, "method": {"name": "HSE06 supercell at one k-point, with the atoms held where r²SCAN left them after a search in PBEsol, and corrected for its size", "program": "VASP 6.6.1, with our DFT code for the band gap and the permittivities, and pydefect 0.10.1 for the correction", "known_error": "This sort of defect wasn't checked systematically, but donors' levels deeper than 0.1 eV were 0.3 eV from measured ones on average, and anion vacancies' 0.5 eV."}, "notes": ["Only the nearest neighbours are listed, so longer bonds may be left out.", "The remaining notes are on the crystal's structure and ground state.", "The gap in r²SCAN is typically 20 to 30% too narrow, by our tests."], "caution": "Some of these results are doubtful; see the notes after them.", "values": {"host_band_gap_eV": 2.1, "stable_charges": [2, 1, 0, -2], "further_charges_may_be_stable": true, "transition_levels": [{"charges": "+2/+1", "above_valence_band_eV": 0.28, "below_conduction_band_eV": 1.81}, {"charges": "+1/0", "above_valence_band_eV": 0.61, "below_conduction_band_eV": 1.49}, {"charges": "0/-2", "above_valence_band_eV": 1.88, "below_conduction_band_eV": 0.22}]}, "structure": {"cell": {"a": 5.783}, "sites": [["Cd", "1a", 0, 0, 0], ["Zn", "3c", 0, 0.5, 0.5], ["Se", "4e", 0.2615, 0.2615, 0.2615]], "relaxed_in": "r²SCAN", "starting_structure": "a calculated one from the Materials Project"}, "ground_state": {"method": "r²SCAN", "program": "our DFT code", "energy_above_hull_meV_per_atom": 14, "magnetic_order": "none"}, "notes_on_the_results": {"notes": ["Charges from +4 to −2 were calculated, in a supercell of 48 atoms whose images lie 10.0 Å apart. There, at one mean-value k-point, away from Γ, VASP relaxed 27 defect structures with PBEsol, and then, with r²SCAN, the best at each charge that the defect held. A relaxation stops, often at its first step in the second functional, once it is predicted to gain under 4 meV more in the first or 8 meV in the second, and that gain is counted. One that runs out of steps may have up to 50 meV left. The size correction (after Kumagai and Oba) uses a static permittivity of 9.7.", "VASP then ran HSE06 on five of the defect's structures and on the perfect cell, with the atoms held. Those are the states that were stable in r²SCAN or might become so, and the hybrid hasn't tested any other charge. The valence-band top is the perfect cell's highest level, moved by r²SCAN's step from its k-point to the true top, and the gap of 2.1 eV is HSE06's by our DFT code.", "As the Fermi level rises through the gap, the defect's charge goes from +2 to +1, then 0, then −2. (+2/+1) lies 0.28 eV above the valence-band top and 1.81 eV below the conduction-band bottom. (+1/0) lies 0.61 eV above the valence-band top and 1.49 eV below the conduction-band bottom. (0/−2) lies 1.88 eV above the valence-band top and 0.22 eV below the conduction-band bottom. It takes more than one electron at once, but there the charge −1 lies 0.08 eV higher, so near that a negative U isn't shown.", "Counting from the valence-band top, the study from r²SCAN's energies, in the same gap, has (+2/+1) at 0.29 eV; (+1/0) at 0.66 eV; (0/−2) at 1.80 eV.", "At a charge of +2, it has 4 Se at 2.58 to 2.62 Å, where Cd had 4 Se at 2.62 Å. At a charge of +1, with one unpaired electron and 83% of the atoms' spin on two Se, it has 4 Se at 2.57 to 3.06 Å, where Cd had 4 Se at 2.62 Å, and lies 0.5 Å off the site. At a charge of 0, it has 3 Se at 2.57 Å, where Cd had 4 Se at 2.62 Å (of which 1 Se is now 3.34 Å away), and lies 0.9 Å off the site. At a charge of −2, it has 1 Se at 2.36 Å and 1 Zn at 2.39 Å, where Cd had 4 Se at 2.62 Å (of which 3 Se are now 2.97 to 3.65 Å away), and lies 1.7 Å off the site, and one Se atom has moved 1.0 Å away from the defect's site.", "That near the valence-band top, and at so high a charge, (+2/+1) may not lie in the gap at all, given the error of the correction for the cell's size. That near the conduction-band bottom, and at so high a charge, (0/−2) may not lie in the gap at all, given the error of the correction for the cell's size.", "The remaining notes are on the crystal's structure and ground state.", "Learned potentials relaxed some other structures of this formula and put them higher, and DFT didn't calculate them, so one may still be lower."]}, "run_times": {"this_property": ["Our DFT code, r²SCAN single point (8 atoms, 54 k-points): 6 s on 4 vCPUs (Intel Xeon).", "Our DFT code, HSE06 single point (8 atoms, 54 k-points): 16 s on 16 vCPUs (Intel Xeon).", "Our DFT code, r²SCAN single point with band energies (8 atoms, 5×5×5 k-mesh, bands at 4 k-points): 6 s on 4 vCPUs (Intel Xeon).", "Our DFT code, r²SCAN DFPT Γ-point phonons, permittivity and Born charges with their ground state (8 atoms, 5×5×5 k-mesh, 7×7×7 k-mesh for the density and further k-points of its own for the field's response): 54 s on 16 vCPUs (Intel Xeon).", "pydefect, finite-size charge corrections, 30 runs: 2 to 5 s each on 4 vCPUs, summing to 77 s.", "Its runs, timed or not, include those on the perfect crystal, and the semilocal search for the defect's structures."]}}